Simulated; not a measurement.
{"what": "Modifying a surface, as before an etch: added S, on bare NbN(100)", "coverage": "12 S atoms in the cell, which is 15.5 per nm², or 3/2 for each (1×1) cell of the unreconstructed face", "series": "The coverage changes, through 1, 2, 4, 6, 8 and 12 in the cell.", "method": "Plane-wave PAW DFT in our DFT code, with a smooth cutoff centred on 570 eV, a shifted 4×4 mesh, a dipole correction, and Gaussian smearing of 0.2 eV, extrapolated to zero. Slabs and gases were relaxed in r²SCAN+rVV10. RPBE and rev-vdW-DF2 are single points on the r²SCAN+rVV10 structures and lattice, and of those only rev-vdW-DF2 has dispersion. The cell keeps the untreated lattice, so a modified layer can be strained. Energies have no zero-point, thermal or spin–orbit terms, and none is a barrier. Each slab's energy had a search for lower electronic states, spin-polarised ones included. Each gas is the lowest of a few shapes, in each functional's own lowest spin, which needn't be the measured ground state.", "starting_surface": "Nb₃₂N₃₂, over 77.5 Å². The slab was cut from the bulk crystal, with 4 atomic layers. The lowest 2 are held at the bulk's places.", "search": "Basin hopping with short anneals, on the learned potentials PET-MAD-XS and PET-MAD-S (1.6), which have no spin, tried 16,770 structures, with the added atoms on the surface, in its bonds and beneath it. From the lowest, 200 more were tried on another learned potential. The lowest structures with other added elements were also tried here, first on a learned potential. The surface's own atoms could move, but none was added or lost. A structure didn't count if a molecule had come off, if two like added atoms had bonded, if one lay among the held atoms, or if it stood over 6 Å above the starting top. DFT calculated 20 of them and relaxed 12, with PET-MAD-S choosing the optimiser's steps. DFT ranked them without spin, apart from the few that had a search for lower states, and then tried 18 of the others again with spin. The lowest in this cell needn't be the real surface's form, nor one that it can reach.", "known_errors": "This surface's values haven't been checked against measurements. On elemental metals, r²SCAN+rVV10 overbound 14 measured adatoms by a mean 12% of their bonds (0.41 eV), and RPBE erred by 5%. Against nine measured enthalpies of reactions among main-group gases, the bare electronic energies were off by a mean 2% (0.16 eV) in r²SCAN+rVV10, 8% in RPBE, 5% in rev-vdW-DF2 and 2% in HSE06. Against four of tungsten's fluorides, which also lack spin–orbit coupling, r²SCAN+rVV10 overbound by a mean 7% (0.9 eV). Removal energies haven't been checked against measurements, and aren't etch rates. They can jump by several eV between coverages, with how well the hole heals. Of about 1,600 whose remaining atoms another calculation also reached, a fifth were over 10% lower with the rest in its lowest known form. RPBE's removal energies can be far below the others'. In one test each on Si, TiN and HfO₂, relaxing the slabs in RPBE at its own volume raised them by 1, 5 and 19% (up to 0.65 eV), which closed under a fifth of that difference. A second search, twice as hard and from another seed, ended over 0.05 eV a cell above or below the first in 3 of 78 plain overlayers, and in 33 of 76 rebuilt layers. Those 33 differed by a median 3% of the mean reaction energy (0.04 eV), and four by over 10%. On the same structures and one k-point, VASP differed from our DFT code by a mean 0.7% in both 173 reaction energies (0.01 eV) and 100 removal energies (0.03 eV). Lower structures can still have been missed. A rebuilt layer's shift of levels depends on the structure that its search ended in, which all the methods share. In 76 such layers a second search moved it by a mean 22% (0.24 eV) in r²SCAN+rVV10, and by up to 2 eV, with a change of sign. It moved 78 plain overlayers' shifts by a mean 4%, and seven of those by 0.05 to 0.5 eV.", "doubts": ["Some of these results are doubtful; see the notes after them."], "lowest_structure_in_r²SCAN+rVV10": "Back bonds broken in the cell: 24. Added atoms that lie beneath a neighbour: 8. Atoms other than H, N, O, S and halogens that lie over 1.2 Å from the starting places that they best match: 4 Nb (up to 4.8 Å; 4 lifted by over 1.5 Å, and at most 3.7).", "reaction_energies_eV (negative is downhill)": [{"reaction": "1/2 S₂(g) → S(surface)", "mean_from_the_starting_surface": {"r²SCAN+rVV10": -1.63, "RPBE": -1.21, "rev-vdW-DF2": -1.47}, "methods_on_its_sign": "they agree", "mean_from_8_to_12_in_the_cell": {"r²SCAN+rVV10": -0.31, "RPBE": -0.48, "rev-vdW-DF2": -0.26}}, {"reaction": "S(g) → S(surface)", "mean_from_the_starting_surface": {"r²SCAN+rVV10": -4.05, "RPBE": -3.55, "rev-vdW-DF2": -3.93}, "methods_on_its_sign": "they agree"}, {"reaction": "H₂S(g) → S(surface) + H₂(g)", "mean_from_the_starting_surface": {"r²SCAN+rVV10": -0.81, "RPBE": -0.44, "rev-vdW-DF2": -0.71}, "methods_on_its_sign": "they agree"}], "taking_off_an_atom": {"about": "The energy to take one atom of the surface into the gas, alone or with ligands from within 5 Å. PET-MAD-S ranked up to 12 unlike atoms that have enough within that reach, mostly with only their own and the nearest others, and DFT relaxed what the easiest of those left behind. That had no further search, so each value is an upper bound on its reaction's energy in this cell. A lone atom was taken from a modified site. Bonds and moves are net changes, since a like atom can drop into the hole. Only these products were tried.", "from_this_surface": [{"leaves_as": "Nb(g)", "its_unpaired_electrons_in_r²SCAN+rVV10": 5, "energy_eV": {"r²SCAN+rVV10": 11.96, "RPBE": 11.3, "rev-vdW-DF2": 12.29}, "methods_on_the_sign": "they agree", "bonds_cut": {"Nb–S": 6}, "net_bonds_gained_by_the_rest": {"S–S": 2}, "atoms_tried": 1, "largest_move_of_the_rest_Å": 1.65}], "from_the_starting_surface": [{"leaves_as": "Nb(g)", "its_unpaired_electrons_in_r²SCAN+rVV10": 5, "energy_eV": {"r²SCAN+rVV10": 8.64, "RPBE": 7.92, "rev-vdW-DF2": 9.38}, "methods_on_the_sign": "they agree", "bonds_cut": {"Nb–N": 5}, "atoms_tried": 1, "largest_move_of_the_rest_Å": 0.2}]}, "the_modified_layer": {"about": "All in r²SCAN+rVV10, as means over each group. For the surface's own atoms, two numbers are the values before and after the modification. Bonds are judged by distance. A back bond joins two of the starting surface's atoms, other than H and terminal groups, and counts as broken once it's 25% longer or another atom has gone into it. ICOHP (more negative for a stronger covalent bond, and not a bond energy) and the bond order ICOBI come from our DFT code's own, still provisional projection, and compare only between bonds of the same elements. Bader's charges are left out where their basins are in doubt. Löwdin's depend on the projection, and show only trends.", "added_atoms": [{"atoms": "8 S, bonded to 3 Nb, with at least one of those over 0.6 Å above it", "height_over_those_Å": -0.06, "Bader_charge_e": -0.81, "Löwdin_charge_e": -0.16, "S–Nb": {"length_Å": 2.452, "range_Å": [2.42, 2.48], "ICOHP_eV": -3.62, "ICOBI": 0.69}}, {"atoms": "4 S, bonded to 2 Nb", "height_over_those_Å": 1.83, "Bader_charge_e": -0.73, "Löwdin_charge_e": -0.26, "S–Nb": {"length_Å": 2.419, "range_Å": [2.33, 2.5], "ICOHP_eV": -4.21, "ICOBI": 0.88}}], "lowest_and_highest_added_atom_over_the_starting_top_Å": [2.17, 5.23], "mean_distance_to_the_nearest_like_added_atom_Å": {"S": 3.11}, "the_surface's_atoms": [{"atoms": "4 Nb, bonded to 2 S of the added atoms", "rise_Å": 0.8, "Bader_charge_e": [1.81, 2.04], "change_of_Löwdin_charge_e": 0.06, "back_bonds_an_atom": {"before": 5.0, "kept": 4.0, "broken": 1.0}, "kept_back_bonds": {"to": "N", "length_Å": [2.222, 2.147], "ICOHP_eV": [-3.57, -4.0], "ICOBI": [0.533, 0.555]}}, {"atoms": "4 lifted Nb, bonded to 6 S of the added atoms", "rise_Å": 3.7, "Bader_charge_e": [1.81, 1.82], "change_of_Löwdin_charge_e": -0.23, "back_bonds_an_atom": {"before": 5.0, "kept": 0.0, "broken": 5.0}}], "broken_back_bonds_in_the_cell": 24}, "levels_eV": {"work_function_before_and_after": {"r²SCAN+rVV10": [3.18, 6.36], "RPBE": [3.0, 6.1], "rev-vdW-DF2": [3.56, 6.32]}, "its_change": {"r²SCAN+rVV10": 3.18, "RPBE": 3.1, "rev-vdW-DF2": 2.76}}, "other_structures": {"others_that_r²SCAN+rVV10_relaxed_to_within_0.01_to_0.2_eV_a_cell": 1, "some_with_other_sites_or_bonds (which needn't be the next lowest)": [{"r²SCAN+rVV10_energy_above_this_one_eV_a_cell": 0.07, "added_atoms": "4 S bonded to 2 Nb; 4 S bonded to 3 Nb, with at least one of those over 0.6 Å above it; 4 S bonded to 4 Nb, with at least one of those over 0.6 Å above it. Broken bonds of the surface's own: 44. New ones: 8."}]}, "structure": {"about": "Relaxed in r²SCAN+rVV10, in Cartesian Å, and without its 32 deepest atoms.", "cell": [[8.805, 0.0, 0.0], [0.0, 8.805, 0.0], [0.0, 0.0, 26.0]], "added": ["S 1.65 6.16 13.99", "S 8.26 8.36 13.99", "S 3.85 3.96 13.98", "S 6.05 1.76 13.98", "S 3.09 7.47 11.33", "S 5.29 5.27 11.33", "S 7.49 3.07 11.33", "S 0.89 0.87 11.33", "S 7.48 7.46 10.93", "S 0.87 5.26 10.93", "S 3.07 3.05 10.93", "S 5.27 0.85 10.92"], "others": ["Nb 3.02 5.14 12.15", "Nb 0.82 7.34 12.15", "Nb 5.22 2.94 12.15", "Nb 7.42 0.74 12.15", "Nb 8.75 8.75 9.25", "Nb 2.14 6.54 9.25", "Nb 6.54 2.14 9.25", "Nb 4.34 4.34 9.25", "N 2.00 8.60 8.60", "N 4.20 6.40 8.59", "N 6.40 4.20 8.59", "N 8.61 2.00 8.59", "N 2.38 4.58 8.47", "N 0.18 6.78 8.47", "N 6.79 0.18 8.47", "N 4.58 2.38 8.47", "Nb 2.23 0.03 6.81", "Nb 6.64 4.43 6.81", "Nb 0.03 2.23 6.81", "Nb 4.44 6.64 6.81", "Nb 8.78 6.57 6.68", "Nb 2.17 4.37 6.68", "Nb 6.57 8.78 6.68", "Nb 4.37 2.17 6.68", "N 8.80 4.39 6.44", "N 4.39 8.79 6.44", "N 2.19 2.19 6.44", "N 6.59 6.59 6.44", "N 0.03 0.03 6.38", "N 6.63 2.23 6.38", "N 2.23 6.63 6.38", "N 4.43 4.43 6.38"]}, "notes_on_the_results": {"doubts": ["In r²SCAN+rVV10 the work function of the slab's held back has moved by -0.46 eV (13%), so the slab is thin for this layer."]}, "run_times": ["r²SCAN+rVV10 relaxation of the starting surface in our DFT code, with other functionals' single points (64 atoms): 2,398 s on 16 vCPUs (Intel Xeon).", "r²SCAN+rVV10 relaxations of a gas in our DFT code, with other functionals' single points, 5 runs (1 to 3 atoms): 29 to 966 s each on 8 vCPUs (AMD EPYC).", "relaxations with the treatment undone, on the learned potential PET-MAD-S (1.6): 27 s on 32 vCPUs (AMD EPYC 9755).", "r²SCAN+rVV10 relaxations of the surfaces that products leave behind, in our DFT code, with other functionals' single points, 2 runs (63 to 75 atoms): 1,122 to 1,772 s each on 32 vCPUs (Intel Xeon 6975P-C).", "basin hopping on the learned potentials PET-MAD-XS and PET-MAD-S (1.6), 2 runs (76 atoms): 1,411 to 1,719 s each on 16 vCPUs (AMD EPYC).", "random changes to structures, with no calculation: 7 s on 4 vCPUs (AMD EPYC).", "relaxations with a learned potential, and not DFT, 3 runs (76 atoms): 2 to 58 s each on one shared H100.", "r²SCAN+rVV10 relaxations of a coverage's candidates in our DFT code, with other functionals' single points, 2 runs (76 atoms): 6,356 to 8,085 s each on 32 vCPUs (Intel Xeon 6975P-C)."]}